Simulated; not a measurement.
{"formula": "PdPt2Cu", "space_group": "R-3m", "property": "orbital make-up of the electronic states", "method": {"name": "r²SCAN, with Löwdin's projections of the states", "program": "our DFT code", "known_error": "In our tests on 61 crystals, our DFT code and VASP agreed within 0.05 eV on a centre and 1 point on a share nine times in ten, but another choice of orbitals often changes a share by 10 to 60% of itself, and typically moves a centre by 0.1 eV, or by 0.3 for an early metal's d and 0.7 for a metal's p."}, "notes": ["Our DFT code projects the states on free atoms' orbitals, made orthogonal by Löwdin's method, and our own script averages over energy, so counts and shares are approximate.", "A shell's centre is the mean energy of the middle 80% of its filled states, over all its element's atoms, and its marks are the means around their 10% and 90% points. Its count includes its share of the bonds, so a formally empty shell has one too.", "Energies are from the Fermi level, and states are counted down to −12 eV. A shell may have gaps between its marks, so its centre is a mean and needn't be a level. Weight in a distant band can pull a mark far out, and the centre too.", "Densities of states are of both spins, and are converged to about 5%, except beside narrow peaks and in dips. Those at the Fermi level are averaged over about 0.1 eV, so beside a steep edge they take in its tail.", "The rest of the states lies in shells that aren't named, such as most elements' outer s, or in no orbital, as between the atoms. Most metals' empty p shells aren't projected on, so their neighbours' counts and shares take in part of that weight.", "These states are calculated without spin–orbit coupling, which would split Pt 5d."], "caution": "The crystal's structure or ground state is in some doubt; see the notes after the results.", "structure": {"cell": {"a": 2.734, "c": 26.634}, "sites": [["Pd", "3a", 0, 0, 0], ["Pt", "6c", 0, 0, 0.2455], ["Cu", "3b", 0, 0, 0.5]], "relaxed_in": "r²SCAN", "starting_structure": "a calculated one from the Alexandria database"}, "values": {"filled_shells": {"Pd 4d": {"electrons_per_atom": 9.3, "centre_eV": -2.58, "lower_mark_eV": -5.0, "upper_mark_eV": -0.5}, "Pt 5d": {"electrons_per_atom": 9.0, "centre_eV": -3.3, "lower_mark_eV": -5.8, "upper_mark_eV": -0.6}, "Cu 3d": {"electrons_per_atom": 9.8, "centre_eV": -2.29, "lower_mark_eV": -4.1, "upper_mark_eV": -1.0}}, "states_at_the_fermi_level_per_eV_per_atom": 0.98, "mean_states_per_eV_per_atom_in_ranges_from_the_fermi_level": {"−1.5 to 0 eV": 1.57, "−0.3 to 0 eV": 1.45, "0 to 0.3 eV": 0.84, "0 to 1.5 eV": 0.41}, "shares_at_the_fermi_level_percent": {"Pt 5d": 51, "Pd 4d": 33, "Cu 3d": 10, "the rest": 7}, "states_at_the_fermi_level_per_eV_per_atom_of_its_element": {"Pd 4d": 1.27, "Pt 5d": 0.99, "Cu 3d": 0.38}}, "ground_state": {"method": "r²SCAN", "program": "our DFT code", "energy_above_hull_meV_per_atom": 9, "magnetic_order": "ferromagnetic"}, "notes_on_the_results": {"notes": ["Within 1.5 eV of the Fermi level the density of states, per eV and atom and averaged over about 0.1 eV, is highest (1.97) at −1.45 eV. Within 1.5 eV of the Fermi level it is lowest (0.27) at the upper end of that range.", "The remaining notes are on the crystal's structure and ground state.", "Another structure of this formula, one built by analogy with a form of LiPdPt₂, in space group Imma, lies 9 meV per atom below the crystal.", "DFT often gives a metal weak moments that the real one lacks, so this one's may not be real."]}, "run_times": {"this_property": ["Our DFT code, r²SCAN single point with density of states, 2 runs (4 atoms, 28×28×28 k-mesh for the density of states, spin-polarised): 62 s (15×15×15 k-mesh) and 1.8 min (23×23×23 k-mesh) on 16 vCPUs (AMD EPYC)."]}}